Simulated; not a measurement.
{"formula": "Cd2RuF8", "space_group": "C2/m", "property": "magnetic ground state among collinear orders", "method": {"name": "r²SCAN", "program": "dft", "known_error": "On insulators without a U in our tests, it told rightly whether a magnet has a net moment or is an antiferromagnet in 124 of 135, missed measured ordered moments by 0.4 μB on average, and gave an order to 9 of 22 that really have none. Its competing phases and elements may have used any of our builds. Put on one zero, their energies agreed within 0.13 meV per atom in nine of ten, but about one magnetic run in fifty ended in another state."}, "notes": ["The moments are spins alone, and a site's is that within a sphere whose radius is about 0.4 of its atom's shortest bond. That holds only a third to three quarters of a 4d or 5d ion's spin.", "A label such as F1 counts that element's sites, in the structure's order."], "caution": "Some of these results are doubtful; see the notes after them.", "structure": {"cell": {"a": 9.561, "b": 7.24, "c": 4.45, "beta": 88.96}, "sites": [["Cd", "4i", 0.3621, 0, 0.2463], ["Ru", "2a", 0, 0, 0], ["F", "4i", 0.136, 0, 0.3173], ["F", "4i", 0.4045, 0, 0.7428], ["F", "8j", 0.1136, 0.1911, 0.8233]], "relaxed_in": "r²SCAN", "starting_structure": "a calculated one from the Alexandria database"}, "values": {"magnetic_order": "antiferromagnetic", "kind_of_order_is_decided_in_this_method": false, "net_moment_μB_per_formula_unit": 0.0, "site_moments_μB": {"Ru": [1.19, -1.19], "F1": [0.04, -0.04], "F3": [0.07, -0.07]}, "list_of_orders": [{"order": "the ground state's order (spins opposed in all of the Ru–Ru pairs at 4.45 Å and all at 6.00 Å)", "energy_meV_per_magnetic_atom": -0.7}, {"order": "spins opposed in all of the Ru–Ru pairs at 4.45 Å and half at 6.00 Å", "energy_meV_per_magnetic_atom": -0.7}, {"order": "spins opposed in all of the Ru–Ru pairs at 4.45 Å and none at 6.00 Å", "energy_meV_per_magnetic_atom": -0.6}, {"order": "spins opposed in none of the Ru–Ru pairs at 4.45 Å and half at 6.00 Å", "energy_meV_per_magnetic_atom": 0.0}, {"order": "parallel spins", "energy_meV_per_magnetic_atom": 0}]}, "ground_state": {"method": "r²SCAN", "program": "dft", "energy_above_hull_meV_per_atom": 46}, "notes_on_the_results": {"notes": ["By their coarse meshes of k-points, the list's energies can be several meV off.", "The lowest orders that were compared lie within 1 meV per magnetic atom of each other, so in this method the crystal would order only below about 10 K, if at all, unless other pairs of spins couple more strongly.", "The magnetic order is undecided, since the lowest states are too close to rank with confidence. One of them has a net moment of 2.0 μB per formula unit, and the values are for another. Spins are opposed in all of the Ru–Ru pairs at 4.45 Å and in all at 6.00 Å.", "This is the lowest state found from seven collinear starts. The list's distances and energies, per Ru, are from rougher runs with fewer k-points, on the structure relaxed from parallel spins. With the full k-points, and relaxed only where that promised a gain, this state lies 0.7 meV per Ru below parallel spins. Relaxing this order promised next to no gain, so its structure is the one to which the parallel start relaxed. The list leaves out further states, from +0.1 up.", "Without a U, the gap in r²SCAN of a compound with moments on an open d shell can be several times too narrow.", "The ground state leaves out spin–orbit coupling, which is strong on Ru, and can change or remove the moments, and with them the order and any gap."]}}